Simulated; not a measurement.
{"formula": "AgPdRhF6", "space_group": "P4_2nm", "property": "effective masses", "method": {"name": "r²SCAN without spin–orbit coupling or phonons, as the bare bands' conductivity masses, averaged over each edge's carriers at 300 K", "program": "The DFT code and BoltzTraP2 26.3.1"}, "notes": ["A carrier's mass is the harmonic mean over directions.", "The distance to the next band is the least at one k-point, among the states within 0.1 eV of the edge.", "The masses are averaged over magnetic domains.", "The moments are held in their order, which a real crystal may have lost at 300 K. Another order, even of nearly the same energy, can halve or double a heavy mass.", "The remaining notes are on the crystal's structure and ground state.", "r²SCAN can choose the wrong magnetic order, or give one to a crystal that really has none."], "caution": "Some of these results are doubtful; see the notes after them.", "values": {"electron_mass_mₑ": 6.3, "electron_masses_by_direction_mₑ": {"in the ab plane": 7.5, "along c": 4.8}, "electron_density_of_states_mass_mₑ": 8.8, "effective_density_of_conduction_states_at_300_K_per_cm3": 6.5e+20, "distance_to_the_next_conduction_band_of_its_spin_eV": 0.0, "hole_mass_mₑ": 16, "hole_masses_by_direction_mₑ": {"in the ab plane": 18, "along c": 13}, "hole_density_of_states_mass_mₑ": 15, "effective_density_of_valence_states_at_300_K_per_cm3": 1.4e+21, "distance_to_the_next_valence_band_of_its_spin_eV": 0.0}, "structure": {"cell": {"a": 5.005, "c": 10.162}, "sites": [["Ag", "2a", 0, 0, 0], ["Pd", "2a", 0, 0, 0.3292], ["Rh", "2a", 0, 0, 0.6656], ["F", "4c", 0.1763, 0.1763, 0.5123], ["F", "4c", 0.1914, 0.1914, 0.8109], ["F", "4c", 0.2184, 0.2184, 0.1719]], "relaxed_in": "r²SCAN", "starting_structure": "a calculated one from the Alexandria database"}, "ground_state": {"method": "r²SCAN", "program": "dft", "energy_above_hull_meV_per_atom": 41, "magnetic_order": "antiferromagnetic"}, "notes_on_the_results": {"notes": ["The gap of these bands, 0.64 eV, is well under HSE06's, 1.99, so their edges may be other states than the real ones, or have other shapes.", "The magnetic cell is twice as large as the crystal's primitive cell. That folds the bands, so the next band can be the same one, brought from another wavevector.", "The remaining notes are on the crystal's structure and ground state.", "Without a U, the gap in r²SCAN of a compound with moments on an open d shell can be several times too narrow."], "on_the_method": {"known_error": "We have no test on magnets or on bands as narrow as its electrons' and holes', whose masses depend strongly on the functional, and whose real carriers often hop as small polarons."}}, "run_times": {"this_property": ["r²SCAN single point with band energies, 8 runs (36 atoms, 72 k-points, spin-polarised): from 47 s (bands at 2 k-points) to 5.4 min (bands at 261 k-points) on 16 vCPUs (AMD EPYC), summing to 25 min.", "BoltzTraP2, band interpolation and Boltzmann transport (36 atoms, 32 bands, 388 irreducible k-points): 12 s on 4 vCPUs (AMD EPYC).", "Together these used 6.7 vCPU-hours."]}}